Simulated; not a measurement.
{"formula": "K2Mn2C12O12·2H2O", "space_group": "P2_1/c", "property": "magnetocrystalline anisotropy and orbital moments", "method": {"name": "r²SCAN with spin–orbit coupling, in the projected form, by second variation, without the spins' canting", "program": "dft", "known_error": "On insulators with first-row d³ or high-spin d⁵ ions in our tests, it missed the measured anisotropy by up to 0.35 meV per magnetic atom. On eight of those in the DFT code, second variation missed by up to 0.13 meV, which was half of that crystal's measured value, and gave the wrong sign for one with a tiny anisotropy. r²SCAN has no unique form for spins that can tilt. On 60 random magnets with small cells, in the DFT code but with older PAW data and coarser k-meshes, the spin–orbit part in its multicollinear form, which we trust less, differed from the projected form's by a median of 21%, and had the other sign for 6."}, "notes": ["The anisotropy is for 0 K, and includes the dipolar energy.", "The remaining notes are on the crystal's structure and ground state.", "Without a U, the gap in r²SCAN+rVV10 of a compound with moments on an open d shell can be several times too narrow.", "r²SCAN+rVV10 can choose the wrong magnetic order, or give one to a crystal that really has none."], "caution": "Some of these results are doubtful; see the notes after them.", "values": {"anisotropy_constant_MJ_per_m3": 0.0081, "anisotropy_energy_meV_per_magnetic_atom": 0.0094, "easy_axis": "[1 0 0.39]", "hard_axis": "[0.07 0 1]", "direction_is_clear_of_the_known_error": false}, "structure": {"cell": {"a": 8.354, "b": 10.812, "c": 9.303, "beta": 118.49}, "sites": [["K", "4e", 0.1153, 0.1746, 0.1238], ["Mn", "4e", 0.4161, 0.5967, 0.6825], ["H", "4e", 0.3724, 0.1132, 0.4796], ["H", "4e", 0.4154, 0.2522, 0.524], ["C", "4e", 0.0529, 0.5618, 0.9], ["C", "4e", 0.1162, 0.6167, 0.7872], ["C", "4e", 0.1212, 0.0108, 0.6685], ["C", "4e", 0.173, 0.5536, 0.0674], ["C", "4e", 0.2441, 0.0314, 0.8487], ["C", "4e", 0.3443, 0.6286, 0.1325], ["O", "4e", 0.0355, 0.7067, 0.7002], ["O", "4e", 0.2051, 0.522, 0.4479], ["O", "4e", 0.2473, 0.5557, 0.7873], ["O", "4e", 0.3242, 0.7346, 0.0702], ["O", "4e", 0.3733, 0.1074, 0.8873], ["O", "4e", 0.3879, 0.1744, 0.5615], ["O", "4e", 0.4938, 0.587, 0.2417]], "relaxed_in": "r²SCAN+rVV10", "starting_structure": "a measured one from the Crystallography Open Database"}, "ground_state": {"method": "r²SCAN+rVV10", "program": "dft", "energy_above_hull_meV_per_atom": 127, "magnetic_order": "antiferromagnetic"}, "notes_on_the_results": {"notes": ["In the calculated order, spins are opposed in all of the Mn–Mn pairs at 4.73 Å and in all at 5.58 Å. The real crystal's pattern can be another.", "Spin–orbit coupling is added to the collinear state by second variation. In r²SCAN the spin moments within atomic spheres are Mn ±4.12 μB. Without spin–orbit coupling, and on a rough k-mesh, the gap is about 1.8 eV.", "The easiest direction comes out as [1 0 0.39]. Spins along b cost 0.0094 meV per magnetic atom more, and along [0.07 0 1], the hardest, 0.0106. The barrier between the first two is K = 0.0081 MJ/m³. K is less than semilocal functionals usually miss by in an insulator, so which direction is easier isn't settled.", "In meV per magnetic atom, the energy along b less that along [1 0 0.39] is made of −0.0038 from spin–orbit coupling in second variation and +0.0131 from the dipolar fields between the atoms (without a sample's shape). Half the change in each element's spin–orbit energy is K +0.0000, Mn −0.0025, H +0.0000, C −0.0003, O −0.0010. That splits what two elements cause together equally between them, and would add up to the first part if second order were exact.", "Orbital moments projected on orthogonalised (Löwdin) atomic orbitals are all under 0.002 μB.", "The dipolar part is summed over the spin density of the run without spin–orbit coupling. It leaves out each atom's field on itself, taking an atom to be all the points that lie nearest to it. With touching spheres as the atoms, it would be +0.0176 meV per magnetic atom, in place of +0.0131.", "In its projected form, r²SCAN sees the spin density only along the direction that is being tested, so a tilt of the spins away from that direction has no exchange field. Symmetry lets the spins cant when they lie along some of these directions. The projected form leaves out the energy of that canting, which can exceed the whole anisotropy, and reverse its sign. Second variation in the multicollinear form, which includes canting but can also give an ion a false anisotropy, above all one of spin ½, would make the whole energy along b less that along [1 0 0.39] −0.0009 meV per magnetic atom, in place of +0.0094.", "The finest k-mesh has 160 points, with a smearing of 0.05 eV. The directions are compared by their free energies at that smearing. The PAW data and the cutoff, of 594 eV, are the defaults of the DFT code."]}, "run_times": {"this_property": ["r²SCAN single point (68 atoms, 20 k-points, spin-polarised): 65 s on 16 vCPUs (Intel Xeon).", "NumPy and SciPy, dipolar sum over the spin density: 81 s on 16 vCPUs (Intel Xeon).", "r²SCAN single point with force-theorem magnetic anisotropy, continued from the converged state, 3 runs (68 atoms, 20 k-points, spin-polarised): from 2.7 min to 24 min (160-point k-mesh for the non-self-consistent bands) on 16 vCPUs (Intel Xeon), summing to 38 min.", "Together these used 11 vCPU-hours."]}}